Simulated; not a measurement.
{"formula": "Sr3In2As4", "space_group": "Pnnm", "property": "spin–orbit splittings at the band edges", "method": {"name": "r²SCAN with spin–orbit coupling", "program": "dft", "known_error": "In our tests on 11 semiconductors with no atom heavier than tellurium, r²SCAN's split-off energies were typically 5% under the measured ones (in Carrier and Wei, arXiv:cond-mat/0403409), while its gaps are usually too narrow, and its spin splittings have had only one test against measurement (Sakano et al., arXiv:1205.3005)."}, "notes": ["The bands, and so the gap, were made self-consistent with spin–orbit coupling, with no atom moved.", "The crystal has an inversion, which with time reversal keeps every level twofold, so no band's spins are split."], "caution": "The crystal's structure or ground state is in some doubt; see the notes after the results.", "structure": {"cell": {"a": 6.951, "b": 16.661, "c": 4.433}, "sites": [["Sr", "2a", 0, 0, 0], ["Sr", "4g", 0.2914, 0.1982, 0], ["In", "4g", 0.1363, 0.4144, 0], ["As", "4g", 0.2384, 0.8327, 0], ["As", "4g", 0.2431, 0.569, 0]], "relaxed_in": "r²SCAN+rVV10", "starting_structure": "a calculated one from the Alexandria database"}, "values": {"r²SCAN_gap_without_the_coupling_eV": 0.57, "r²SCAN_gap_with_the_coupling_eV": 0.49, "valence_top_at": "Γ", "conduction_bottom_at": "Γ", "valence_split_off_energy_eV": 0.25, "valence_spin_splitting_meV": 0, "valence_spin_splitting_coefficient_α_eV_Å": 0, "conduction_spin_splitting_meV": 0, "conduction_spin_splitting_coefficient_α_eV_Å": 0}, "ground_state": {"method": "r²SCAN+rVV10", "program": "dft", "energy_above_hull_meV_per_atom": 0, "magnetic_order": "none"}, "notes_on_the_results": {"notes": ["Without the coupling, the valence edge at Γ has three levels within 160 meV. With it, the second pair of levels there lies 90 meV lower than the first, and the third 323 meV lower. That fits one threefold level which the crystal field has split, with a split-off energy of 246 meV, though the levels' orbitals weren't examined.", "Without the coupling, the conduction edge isn't a threefold level that lies clear of the other bands, so it gets no split-off energy.", "The remaining notes are on the crystal's structure and ground state.", "Learned potentials relaxed some other structures of this formula and put them higher, and DFT didn't calculate them, so one may still be lower.", "At its size, the gap in r²SCAN+rVV10 is typically 20 to 40% too narrow, by our tests, and can be under half the real one."]}, "run_times": {"this_property": ["r²SCAN single point, 2 runs (18 atoms): 24 s (24 k-points) and 40 s (84 k-points) on 4 vCPUs (AMD EPYC).", "r²SCAN single point with band energies, 2 runs (18 atoms, 48 k-points): 13 s (bands at 15 k-points) and 22 s (bands at 76 k-points) on 16 vCPUs (AMD EPYC).", "r²SCAN single point with band energies (18 atoms, 48 k-points, bands at 6 k-points): 29 s on 4 vCPUs (AMD EPYC).", "r²SCAN+SOC single point with band energies (18 atoms, 30 k-points, with a search for the band edges over many further k-points): 39 s on 16 vCPUs (AMD EPYC).", "Together these used 26 vCPU-minutes."]}}